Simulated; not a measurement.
{"formula": "RbMg2In2Cl7", "space_group": "C2/m", "property": "band gap", "method": {"name": "HSE06, without phonons or spin–orbit coupling, but for the values that name the coupling", "program": "dft"}, "notes": ["Coordinates of k are in the reciprocal axes of the conventional cell."], "structure": {"cell": {"a": 7.014, "b": 6.988, "c": 13.034, "beta": 100.67}, "sites": [["Rb", "2a", 0, 0, 0], ["Mg", "4i", 0.4299, 0, 0.8033], ["In", "4i", 0.1838, 0, 0.3731], ["Cl", "2b", 0, 0.5, 0], ["Cl", "4i", 0.381, 0, 0.6119], ["Cl", "8j", 0.1864, 0.252, 0.8077]], "relaxed_in": "r²SCAN+rVV10", "starting_structure": "a calculated one from the Alexandria database"}, "values": {"band_gap_eV": 4.24, "gap_type": "direct", "valence_top_at": "zone-boundary point k = (0.5, 0.5, −0.5)", "conduction_bottom_at": "zone-boundary point k = (0.5, 0.5, −0.5)", "least_direct_gap_eV": 4.24, "band_gap_with_spin_orbit_eV": 4.21}, "ground_state": {"method": "r²SCAN+rVV10", "program": "dft", "energy_above_hull_meV_per_atom": 26, "band_gap_eV": 3.67, "magnetic_order": "none"}, "notes_on_the_results": {"notes": ["The gap with spin–orbit coupling is HSE06's, less the 0.03 eV that the coupling takes from the gap in r²SCAN on this structure."], "on_the_method": {"known_error": "In our tests on ten ionic halides to which it gave 4 to 6 eV, HSE06 was 1.1 to 2.6 eV narrower than the measured band gap."}}, "run_times": {"this_property": ["HSE06 single point with band energies (12 atoms, 18 k-points, bands at 2 k-points): 7 s on 16 vCPUs (AMD EPYC).", "r²SCAN single point, 2 runs (12 atoms): 13 s (32 k-points) and 30 s (147 k-points) on 4 vCPUs (Intel Xeon).", "r²SCAN single point with band energies (12 atoms, 32 k-points, bands at 75 k-points): 12 s on 16 vCPUs (Intel Xeon).", "r²SCAN single point with band energies (12 atoms, 32 k-points, bands at 8 k-points): 15 s on 4 vCPUs (Intel Xeon).", "r²SCAN+SOC single point with band energies (12 atoms, 32 k-points, with a search for the band edges over many further k-points): 18 s on 16 vCPUs (Intel Xeon).", "Together these used 14 vCPU-minutes.", "Of these, the runs added for a study of the band edges with spin–orbit coupling (methods run: r²SCAN, r²SCAN+SOC) used 12 vCPU-minutes.", "A calculation may also rest on runs that weren't added for it."]}}